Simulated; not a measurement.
{"series": "Capture at the (+3/+2) level of F_O in β-Ga₂O₃, alone and with a neighbouring defect", "what_changes": "the neighbour", "about": "These values are gathered from the members' own records, and the series may have further members that aren't given here. A pair of members is compared in the methods that have both. The methods disagree on it if two put it in opposite orders, each by more than any stated margin, and it's otherwise too close to tell if one is within that margin. Signs are counted likewise. A percentage is null where the mean size is within the margin. Agreement between methods doesn't show that they're right.", "quantities": [{"quantity": "the level above the valence band, in eV", "methods_and_checks": ["DFT, in supercells of 120 to 224 sites, with the screened hybrid HSE06, r²SCAN with 1/ε∞ of exact exchange (DD-r²SCAN), the middle-range hybrid HISS and plain r²SCAN. Each has its own band edges and its own curves, along the line between the two charges' minima. A small v is a vacancy. HSE06's levels passed their lab check, missing 55 measured ones, mostly in Si, Ge and GaN, by 0.13 eV on average (10% of the gap), while HISS's and r²SCAN's failed it. HSE06's differences within a host missed by 0.14 eV, nearly their own mean size, its only three in oxides were about 0.4 eV too shallow, and no gate oxide or silicon nitride was checked."], "members": [{"member": "F_O–v_O", "note": "It lies on site 1 of O's 3 kinds (3 Ga at a mean 1.91 Å in the crystal) and site 1 of O's 3 kinds (3 Ga at a mean 1.91 Å in the crystal). +2 is never the stable charge. Its own record has further notes.", "HSE06": 2.89, "DD-r²SCAN": 3.57, "HISS": 3.61, "r²SCAN": 1.91}, {"member": "C_O–F_O", "note": "It lies on site 1 of O's 3 kinds (3 Ga at a mean 1.91 Å in the crystal) and site 1 of O's 3 kinds (3 Ga at a mean 1.91 Å in the crystal). +2 is never the stable charge. Its own record has further notes.", "HSE06": 2.47, "DD-r²SCAN": 3.1, "HISS": 3.14, "r²SCAN": 1.49}, {"member": "F_O–S_O", "note": "It lies on site 1 of O's 3 kinds (3 Ga at a mean 1.91 Å in the crystal) and site 1 of O's 3 kinds (3 Ga at a mean 1.91 Å in the crystal). +2 is never the stable charge. Its own record has further notes.", "HSE06": 1.83, "DD-r²SCAN": 2.42, "r²SCAN": 0.66}], "agreement": {"margin": 0.03, "all methods": {"on_each_member's_sign": {"agree": 3, "disagree": 0}, "on_each_pair's_order": {"agree": 3, "disagree": 0}}, "DD-r²SCAN against HSE06": {"on_each_member's_sign": {"agree": 3, "disagree": 0}, "on_each_pair's_order": {"agree": 3, "disagree": 0}, "mean_difference": 0.633, "mean_absolute_difference_as_percent_of_the_mean_size": 26.4, "mean_absolute_difference_in_changes_between_members_as_percent_of_their_mean_size": 8.5}, "r²SCAN against HSE06": {"on_each_member's_sign": {"agree": 3, "disagree": 0}, "on_each_pair's_order": {"agree": 3, "disagree": 0}, "mean_difference": -1.04, "mean_absolute_difference_as_percent_of_the_mean_size": 43.5, "mean_absolute_difference_in_changes_between_members_as_percent_of_their_mean_size": 17.9}, "HISS against HSE06": {"on_each_member's_sign": {"agree": 2, "disagree": 0}, "on_each_pair's_order": {"agree": 1, "disagree": 0}, "mean_difference": 0.695, "mean_absolute_difference_as_percent_of_the_mean_size": 25.9, "mean_absolute_difference_in_changes_between_members_as_percent_of_their_mean_size": 11.9}}}, {"quantity": "the mean of the two charges' relaxation energies, in eV", "methods_and_checks": ["DFT, in supercells of 120 to 224 sites, with the screened hybrid HSE06, r²SCAN with 1/ε∞ of exact exchange (DD-r²SCAN), the middle-range hybrid HISS and plain r²SCAN. Each has its own band edges and its own curves, along the line between the two charges' minima. A small v is a vacancy. These missed their lab check: 20 in HSE06, mostly in GaN, were too large by 0.17 eV on average (53% of their mean), as an offset and not a factor, though changes within a host were good to 28%."], "members": [{"member": "F_O–v_O", "note": "It lies on site 1 of O's 3 kinds (3 Ga at a mean 1.91 Å in the crystal) and site 1 of O's 3 kinds (3 Ga at a mean 1.91 Å in the crystal). +2 is never the stable charge. Its own record has further notes. HSE06's, DD-r²SCAN's, HISS's and r²SCAN's rest on an extended curve."}, {"member": "C_O–F_O", "note": "It lies on site 1 of O's 3 kinds (3 Ga at a mean 1.91 Å in the crystal) and site 1 of O's 3 kinds (3 Ga at a mean 1.91 Å in the crystal). +2 is never the stable charge. Its own record has further notes.", "HSE06": 1.29, "DD-r²SCAN": 1.38, "HISS": 1.4, "r²SCAN": 1.21}, {"member": "F_O–S_O", "note": "It lies on site 1 of O's 3 kinds (3 Ga at a mean 1.91 Å in the crystal) and site 1 of O's 3 kinds (3 Ga at a mean 1.91 Å in the crystal). +2 is never the stable charge. Its own record has further notes. HSE06's, DD-r²SCAN's and r²SCAN's rest on an extended curve. In r²SCAN the relaxation energy of F_O–S_O(+3) is from a calculated point that the curves leave out, where the carrier has partly spread.", "HSE06": 2.62, "DD-r²SCAN": 3.01}]}, {"quantity": "the classical barrier to capturing an electron, in eV, where the level is in the gap and the curves give one under 2.5", "methods_and_checks": ["DFT, in supercells of 120 to 224 sites, with the screened hybrid HSE06, r²SCAN with 1/ε∞ of exact exchange (DD-r²SCAN), the middle-range hybrid HISS and plain r²SCAN. Each has its own band edges and its own curves, along the line between the two charges' minima. A small v is a vacancy. These missed their lab check: half of 16 in HSE06 were 0.12 to 2.3 eV where the measured activation energy is under 0.09, so a high one doesn't show that the real capture is slow."], "members": [{"member": "F_O–v_O", "note": "It lies on site 1 of O's 3 kinds (3 Ga at a mean 1.91 Å in the crystal) and site 1 of O's 3 kinds (3 Ga at a mean 1.91 Å in the crystal). +2 is never the stable charge. Its own record has further notes. HSE06's, DD-r²SCAN's, HISS's and r²SCAN's rest on an extended curve.", "DD-r²SCAN": 0.01, "HISS": 0.02}, {"member": "C_O–F_O", "note": "It lies on site 1 of O's 3 kinds (3 Ga at a mean 1.91 Å in the crystal) and site 1 of O's 3 kinds (3 Ga at a mean 1.91 Å in the crystal). +2 is never the stable charge. Its own record has further notes. HSE06's, DD-r²SCAN's and r²SCAN's rest on an extended curve.", "HSE06": 0.05, "r²SCAN": 0.03}, {"member": "F_O–S_O", "note": "It lies on site 1 of O's 3 kinds (3 Ga at a mean 1.91 Å in the crystal) and site 1 of O's 3 kinds (3 Ga at a mean 1.91 Å in the crystal). +2 is never the stable charge. Its own record has further notes. HSE06's, DD-r²SCAN's and r²SCAN's rest on an extended curve.", "HSE06": 0.01, "DD-r²SCAN": 0.01, "r²SCAN": 0.01}]}, {"quantity": "the classical barrier to capturing a hole, in eV, where the level is in the gap and the curves give one under 2.5", "methods_and_checks": ["DFT, in supercells of 120 to 224 sites, with the screened hybrid HSE06, r²SCAN with 1/ε∞ of exact exchange (DD-r²SCAN), the middle-range hybrid HISS and plain r²SCAN. Each has its own band edges and its own curves, along the line between the two charges' minima. A small v is a vacancy. These missed their lab check: half of 16 in HSE06 were 0.12 to 2.3 eV where the measured activation energy is under 0.09, so a high one doesn't show that the real capture is slow."], "members": [{"member": "F_O–v_O", "note": "It lies on site 1 of O's 3 kinds (3 Ga at a mean 1.91 Å in the crystal) and site 1 of O's 3 kinds (3 Ga at a mean 1.91 Å in the crystal). +2 is never the stable charge. Its own record has further notes.", "r²SCAN": 0.01}, {"member": "C_O–F_O", "note": "It lies on site 1 of O's 3 kinds (3 Ga at a mean 1.91 Å in the crystal) and site 1 of O's 3 kinds (3 Ga at a mean 1.91 Å in the crystal). +2 is never the stable charge. Its own record has further notes.", "r²SCAN": 0.01}, {"member": "F_O–S_O", "note": "It lies on site 1 of O's 3 kinds (3 Ga at a mean 1.91 Å in the crystal) and site 1 of O's 3 kinds (3 Ga at a mean 1.91 Å in the crystal). +2 is never the stable charge. Its own record has further notes."}]}]}